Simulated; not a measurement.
{"formula": "Ca9Fe2N8", "space_group": "C2/m", "property": "magnetic ordering temperature, exchange couplings and magnons", "method": {"name": "r²SCAN linear response, with a classical Monte Carlo", "program": "The DFT code and UppASD 6.0.2"}, "notes": ["These values belong to the calculated collinear order, which may well not be the real one, and another order would have others.", "The spins are turned slightly, with all the electrons free to relax, and the energy is mapped on E = −Σ J e·e over pairs of unit vectors, so a positive J favours parallel spins.", "The model leaves out anisotropy, which can hold a collinear order against a small gain.", "The Curie–Weiss temperature is much rougher than an ordering temperature, and can have the wrong sign where couplings compete.", "A coupling's neighbours are the number of such pairs that an atom of its first site has, on average.", "With the same couplings, quantum spins S would have mean-field and Curie–Weiss temperatures (S + 1)/S times as large as these classical ones.", "An element's sites are numbered as they come in the structure.", "The remaining notes are on the crystal's structure and ground state.", "r²SCAN can choose the wrong magnetic order, or give one to a crystal that really has none."], "caution": "Some of these results are doubtful; see the notes after them.", "values": {"neel_temperature_K": null, "mean_field_temperature_K": null, "curie_weiss_temperature_K": -63, "model_keeps_the_order": false, "magnon_bandwidth_meV": null, "mean_spins_with_what_they_induce_μB": {"Fe": 2.31}, "chief_couplings": [{"pair": "Fe–Fe", "distance_Å": 4.89, "neighbours": 2, "spins": "opposed", "J_meV": -7.9}, {"pair": "Fe–Fe", "distance_Å": 4.99, "neighbours": 4, "spins": "half opposed", "J_meV": {"from": 1.3, "to": 1.8}}, {"pair": "Fe–Fe", "distance_Å": 6.64, "neighbours": 1, "spins": "opposed", "J_meV": -8.8}, {"pair": "Fe–Fe", "distance_Å": 7.73, "neighbours": 2, "spins": "parallel", "J_meV": 6.0}, {"pair": "Fe–Fe", "distance_Å": 8.24, "neighbours": 1, "spins": "parallel", "J_meV": -1.0}, {"pair": "Fe–Fe", "distance_Å": 8.24, "neighbours": 1, "spins": "parallel", "J_meV": -0.4}, {"pair": "Fe–Fe", "distance_Å": 9.81, "neighbours": 1, "spins": "opposed", "J_meV": -7.1}, {"pair": "Fe–Fe", "distance_Å": 10.56, "neighbours": 1, "spins": "opposed", "J_meV": -3.1}]}, "structure": {"cell": {"a": 18.513, "b": 4.891, "c": 7.732, "beta": 111.42}, "sites": [["Ca", "2a", 0, 0, 0], ["Ca", "4i", 0.0866, 0, 0.485], ["Ca", "4i", 0.1732, 0, 0.9527], ["Ca", "4i", 0.3057, 0, 0.6795], ["Ca", "4i", 0.4616, 0, 0.2634], ["Fe", "4i", 0.308, 0, 0.3002], ["N", "4i", 0.0374, 0, 0.7467], ["N", "4i", 0.217, 0, 0.3151], ["N", "4i", 0.3177, 0, 0.0889], ["N", "4i", 0.3915, 0, 0.4983]], "relaxed_in": "r²SCAN", "starting_structure": "a calculated one from the Materials Project"}, "ground_state": {"method": "r²SCAN", "program": "dft", "energy_above_hull_meV_per_atom": 61, "magnetic_order": "antiferromagnetic"}, "notes_on_the_results": {"notes": ["With all its spins parallel, the crystal lies 60 meV per spin above this order in r²SCAN, which is far more than in the model. So its spins don't follow the model, and none of these values can be relied on.", "In this calculation it is an insulator, with a gap of 0.24 eV. That is judged on a k-mesh, between whose points so narrow a gap may close. The moments on Ca4 (0.12 μB), N2 (0.12 μB), N3 (0.11 μB) and N4 (0.11 μB) count as induced, and not as spins. Induced moments are by Hirshfeld's partitioning.", "All of one atom's couplings add up to: Fe +39.5 meV. In such a sum each counts as positive where it favours this order. The model fades them out between 7 and 14 Å, and each sum is of the faded ones, though the chief couplings are given whole. In the model, parallel spins lie 28 meV per spin above this order, with the structure held.", "Cooled in UppASD, the model ends in a spiral or canted state, 0.33 meV per spin below this order. That gain is 1.6% of the cooled state's energy. In that state the Fe–Fe pairs at 4.99 Å that are opposed in this order have a mean cosine of +0.22, and the Fe–Fe pairs at 4.99 Å that are parallel in this order have a mean cosine of +0.07.", "In a classical Monte Carlo (UppASD) the cooled state orders at 91 K, against 155 K in mean field. Since that state isn't the collinear order that was calculated, neither of its temperatures is given as a value.", "The response is on a k-mesh of 48 points, with a smearing of 0.05 eV.", "For Cr, Mn, Fe and Ni, r²SCAN's couplings are usually too strong (judging by Alaei et al., arXiv:2504.15764). Classical spins order too low, which partly hides that in the temperature.", "The remaining notes are on the crystal's structure and ground state.", "Calculated moments can open a gap as narrow as this crystal's in one that is really a metal, as r²SCAN's do in TaSe₂, though a real gap may also be wider."]}, "run_times": {"this_property": ["r²SCAN single point (38 atoms, 36 k-points, spin-polarised, light settings): 30 s on 16 vCPUs (AMD EPYC).", "r²SCAN single point with exchange couplings (38 atoms, 48 k-points, spin-polarised): 16 min on 16 vCPUs (Intel Xeon).", "UppASD, classical Heisenberg Monte Carlo temperature scan with the model's ground state (4 spins and 140 couplings per cell, supercells of some thousands of spins): 2.7 min on 2 vCPUs (AMD EPYC).", "Together these used 4.6 vCPU-hours."]}}